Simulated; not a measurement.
{"formula": "Y4IrGa3", "space_group": "Pmm2", "property": "relaxed structure and formation energy", "method": {"name": "r²SCAN", "program": "dft", "known_error": "On alloys and other crystals with few anions or none in our tests, it missed measured formation enthalpies by 0.05 eV per atom and volumes by 1.5% on average. Its competing phases and elements may have used one too. Put on one zero, their energies agreed within 0.13 meV per atom in nine of ten, but about one magnetic run in fifty ended in another state."}, "notes": ["A learned potential took the relaxation's first steps, and DFT finished it. No distortion of lower symmetry was looked for, except any that an order of spins or orbitals brings, so the crystal may be unstable against one.", "The values with spin–orbit coupling rest on a further run, with no atom moved. All the others leave it out.", "The hull is built from a list of measured and predicted phases of these elements, in the same method. Most of those were relaxed by a learned potential and then loosely by DFT, which in a few left the potential's cell as it was.", "In our tests the cohesive energies of 22 transition metals missed by 0.4 eV per atom on average, and a compound carries its elements' errors in proportion.", "The states at the Fermi level are averaged over about 0.1 eV.", "A label such as Y1 counts that element's sites, in the structure's order.", "The formation energy is relative to hcp Y (ferromagnetic in r²SCAN, unlike the real metal; the moments lower that metal by about 40 meV per Y atom), fcc Ir and α-Ga.", "Our list of phases has no other structure of this formula, so none was compared."], "values": {"formation_energy_eV_per_atom": -0.774, "energy_above_hull_meV_per_atom": 36, "cohesive_energy_eV_per_atom": 4.79, "band_gap_eV": 0.0, "states_at_fermi_level_per_eV_per_atom": 0.77, "unenhanced_sommerfeld_coefficient_mJ_per_K2_per_mol_of_atoms": 1.81, "density_g_per_cm3": 6.77, "volume_Å3_per_atom": 23.19, "magnetic_order": "none", "formation_energy_with_spin_orbit_eV_per_atom": -0.771, "band_gap_with_spin_orbit_eV": 0.0, "states_at_fermi_level_with_spin_orbit_per_eV_per_atom": 0.77, "dimensions_of_bonding": 3, "is_polar": true, "nearest_neighbours_Å": {"Ir–Ga": 2.59, "Ga–Ga": 2.61, "Y–Ir": 2.96, "Y–Ga": 3.01}, "neighbours": {"Y1": "1 Ir at 2.96 Å, 6 Ga (4 at 3.07 and 2 at 3.20 Å) and 6 Y (4 at 3.70 and 2 at 3.79 Å)", "Y2": "7 Ga (5 at 3.04 and 2 at 3.11 Å) and 6 Y (2 at 3.79 and 4 at 3.80 Å)", "Y3": "2 Ir at 3.00 Å, 5 Ga (4 at 3.01 and 1 at 3.14 Å) and 6 Y (2 at 3.56 and 4 at 3.80 Å)", "Y4": "4 Ir at 3.03 Å, 3 Ga (2 at 3.06 and 1 at 3.09 Å) and 6 Y (2 at 3.56 and 4 at 3.70 Å)", "Ir": "2 Ga at 2.59 Å (108° apart) and 7 Y (1 at 2.96, 2 at 3.00 and 4 at 3.03 Å)", "Ga1": "2 Ir at 2.59 Å (108° apart) and 7 Y (4 at 3.01, 1 at 3.04 and 2 at 3.06 Å)", "Ga2 and Ga3": "2 Ga at 2.61 Å (106° apart) and 7 Y at 3.04 to 3.20 Å"}, "lowest_mixture_of_other_formulas": [{"formula": "YGa", "space_group": "Cmcm", "share_of_atoms": 0.607, "formation_energy_eV_per_atom": -0.764, "structure_is_from": "the Materials Project"}, {"formula": "Y3Ir2Ga2", "space_group": "Pbcm", "share_of_atoms": 0.25, "formation_energy_eV_per_atom": -0.908, "structure_is_from": "Alexandria"}, {"formula": "Y5Ir3", "space_group": "P4/ncc", "share_of_atoms": 0.143, "formation_energy_eV_per_atom": -0.832, "structure_is_from": "the Materials Project"}], "energy_above_that_mixture_meV_per_atom": 36}, "structure": {"cell": {"a": 4.161, "b": 4.173, "c": 10.687}, "sites": [["Y", "1a", 0, 0, 0], ["Y", "1b", 0, 0.5, 0.2959], ["Y", "1c", 0.5, 0, 0.5207], ["Y", "1d", 0.5, 0.5, 0.7906], ["Ir", "1a", 0, 0, 0.7233], ["Ga", "1b", 0, 0.5, 0.5803], ["Ga", "1c", 0.5, 0, 0.2273], ["Ga", "1d", 0.5, 0.5, 0.0802]], "relaxed_in": "r²SCAN", "before_relaxation": {"source": "a calculated one from the Alexandria database", "space_group": "Pmm2", "cell": {"a": 4.139, "b": 4.217, "c": 10.745}, "sites": [["Y", "1a", 0, 0, 0], ["Y", "1b", 0, 0.5, 0.299], ["Y", "1c", 0.5, 0, 0.5229], ["Y", "1d", 0.5, 0.5, 0.7928], ["Ir", "1a", 0, 0, 0.7261], ["Ga", "1b", 0, 0.5, 0.5809], ["Ga", "1c", 0.5, 0, 0.2297], ["Ga", "1d", 0.5, 0.5, 0.0807]]}}, "notes_on_the_results": {"notes": ["The relaxed crystal is itself among the listed phases, one from Alexandria.", "No lower state came from starting with parallel or opposed spins."]}, "run_times": {"relaxation_and_ground_state": ["The learned potential PET-MAD, first guess at the structure, which DFT may not use (8 atoms): 17 s on 4 vCPUs (AMD EPYC).", "r²SCAN single point, 10 runs (8 atoms): from 16 s (196 k-points, light settings) to 49 s (196 k-points, spin-polarised, light settings) on 4 vCPUs (AMD EPYC), summing to 5.9 min.", "r²SCAN single point, 2 runs (16 atoms, 108 k-points, spin-polarised, light settings): 41 to 49 s each on 16 vCPUs (AMD EPYC).", "r²SCAN relaxation (8 atoms, 196 k-points, 7 steps): 17 s on 16 vCPUs (AMD EPYC).", "r²SCAN single point with band energies (8 atoms, 240 k-points, bands at 240 k-points): 19 s on 16 vCPUs (AMD EPYC).", "r²SCAN single point with density of states (8 atoms, 147 k-points, 1,176-point k-mesh for the density of states): 13 s on 16 vCPUs (AMD EPYC).", "r²SCAN+SOC single point with density of states (8 atoms, 147 k-points, 1,176-point k-mesh for the density of states): 55 s on 16 vCPUs (AMD EPYC).", "Together these used 76 vCPU-minutes."]}}